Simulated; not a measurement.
{"formula": "Al6(BO3)5F3", "space_group": "P6_3/m", "property": "Seebeck coefficient against doping and temperature", "of": {"carriers": "holes"}, "method": {"name": "Boltzmann equation at a constant relaxation time, on r²SCAN's bands with spin–orbit coupling", "program": "The DFT code and BoltzTraP2 26.3.1", "known_error": "In our only tests with gaps over 1 eV in r²SCAN, on three oxides and TiCoSb, whose gaps reach 2.2 eV, it fell short of all 14 measured coefficients, typically by a third. Our checks add no k-points between the lines that a note describes, so a value can occasionally be off by several times what they show, above all where many bands cross near an edge, as in a supercell."}, "notes": ["Each mass is that of one parabolic band with as many holes and the same conductivity or Seebeck coefficient.", "The values without an axis are for grains of all orientations side by side.", "While one sign of carrier conducts, the coefficient depends on how the relaxation time changes with energy, and not on its length. The second set of values has scattering in proportion to the density of states, which in doped crystals missed measurements by more, nearly always falling short, and sometimes had the wrong sign.", "Doping only moves the Fermi level in the static crystal's bands, which is crude at 10²¹ per cm³. Phonon drag and polarons are left out, and whether the crystal can be so doped or so heated isn't calculated.", "The remaining notes are on the crystal's structure and ground state.", "The gap in r²SCAN is typically 20 to 30% too narrow, by our tests."], "caution": "Some of these results are doubtful; see the notes after them.", "values": {"net_doping_per_cm3": [1e+18, 1e+19, 1e+20, 1e+21], "seebeck_coefficient_microvolt_per_K": {"300 K": [751, 553, 356, 169], "600 K": [828, 630, 432, 236], "900 K": [861, 662, 464, 266]}, "seebeck_coefficient_with_scattering_by_density_of_states_microvolt_per_K": {"300 K": [699, 500, 303, 118], "600 K": [805, 607, 409, 219], "900 K": [854, 656, 457, 262]}, "seebeck_coefficient_by_axis_microvolt_per_K": {"a": {"300 K": [739, 541, 345, 169], "600 K": [855, 656, 459, 267], "900 K": [901, 703, 505, 308]}, "c": {"300 K": [755, 556, 359, 169], "600 K": [820, 621, 423, 225], "900 K": [844, 646, 448, 248]}}, "conductivity_over_relaxation_time_1e18_per_ohm_m_s": {"300 K": [0.0041, 0.041, 0.41, 3.5], "600 K": [0.0025, 0.025, 0.24, 2.3], "900 K": [0.0019, 0.019, 0.19, 1.8]}, "conductivity_over_relaxation_time_by_axis_1e18_per_ohm_m_s": {"a": {"300 K": [0.0014, 0.014, 0.14, 1.1], "600 K": [0.00089, 0.0089, 0.089, 0.84], "900 K": [0.0008, 0.008, 0.08, 0.79]}, "c": {"300 K": [0.0095, 0.095, 0.94, 8.2], "600 K": [0.0056, 0.056, 0.55, 5.1], "900 K": [0.004, 0.04, 0.4, 3.8]}}, "fermi_level_below_the_valence_band_top_eV": {"300 K": [-0.17, -0.11, -0.05, 0.02], "600 K": [-0.4, -0.28, -0.17, -0.04], "900 K": [-0.65, -0.47, -0.29, -0.11]}, "conductivity_mass_in_electron_masses": {"300 K": [6.8, 6.8, 7.0, 8.2], "600 K": [11, 11, 12, 12], "900 K": [15, 15, 15, 16]}, "seebeck_mass_in_electron_masses": {"300 K": [7.4, 7.4, 7.4, 7.3], "600 K": [6.7, 6.7, 6.7, 6.5], "900 K": [5.7, 5.7, 5.7, 5.5]}, "highest_power_factor_over_relaxation_time_1e10_W_per_m_K2_s": {"300 K": 9.9, "600 K": 13, "900 K": 13}, "doping_at_that_power_factor_per_cm3": {"300 K": 9e+20, "600 K": 1e+21, "900 K": 1e+21}, "seebeck_coefficient_at_that_power_factor_microvolt_per_K": {"300 K": 178, "600 K": 236, "900 K": 266}, "gap_of_these_bands_eV": 7.03}, "structure": {"cell": {"a": 8.558, "c": 8.172}, "sites": [["Al", "12i", 0.0152, 0.3525, 0.0753], ["B", "4f", "1/3", "2/3", 0.5543], ["B", "6h", 0.2335, 0.231, 0.25], ["O", "6h", 0.3029, 0.1167, 0.25], ["O", "12i", 0.0884, 0.8035, 0.1017], ["O", "12i", 0.1501, 0.561, 0.5545], ["F", "6h", 0.1128, 0.5001, 0.25]], "relaxed_in": "r²SCAN", "starting_structure": "a measured one from the Crystallography Open Database"}, "ground_state": {"method": "r²SCAN", "program": "dft", "energy_above_hull_meV_per_atom": 0, "magnetic_order": "none"}, "notes_on_the_results": {"notes": ["The holes are so heavy that they may hop rather than move in bands, which the calculation assumes.", "The bands have a gap of 7.03 eV, against a gap of 7.03 eV without spin–orbit coupling.", "Within 0.3 eV of their top, the valence bands have maxima at M (3 valleys), at K (one valley, 0.04 eV lower), at K (one valley, 0.07 eV lower), at K (2 valleys, 0.08 eV lower) and further off at other points. Valleys with a barrier of under 15 meV between them count as one. Where two bands cross, the interpolation can make the crossing look like a valley.", "The sums count the calculated bands' states within 1.2 eV of the band edges, with BoltzTraP2's limit on the Fermi function's argument (fd._FD_XMAX) set to 60. For the second set, our script finds the mean squared velocity at each energy in bins of 0.005 meV, on up to eight randomly shifted k-meshes.", "BoltzTraP2 interpolated the bands from 110 k-points that symmetry leaves distinct, and misses further points near the edges by about 2 meV. The crystal's lattice planes lie up to 8.2 Å apart, so each k-point near a band edge was put on a line of 20 across the zone, at right angles to those planes. As a check, the sums were repeated with lines of half as many, and with a Fourier series that is smoother from one line to the next, each time with other random shifts. That changes the given tables of Seebeck coefficients and conductivities by 3% or less, with a coefficient's size taken as at least 86 μV/K and at most 500.", "The highest power factor is sought among the dopings of 10¹⁷ to 10²¹ per cm³ that give the coefficient the carriers' own sign, and leave the Fermi level within 0.5 eV of the gap. At 600 and 900 K it is still rising at one of those limits."]}, "run_times": {"this_property": ["r²SCAN+SOC single point with band energies, 2 runs (58 atoms, 3×3×3 k-mesh): 31 s (bands at 15 k-points) and 70 s (bands at 47 k-points) on 16 vCPUs (AMD EPYC).", "r²SCAN+SOC single point with band energies (58 atoms, 3×3×3 k-mesh, bands at 86 k-points): 4.5 min on 16 vCPUs (Intel Xeon).", "BoltzTraP2, band interpolation and Boltzmann transport, 3 runs (58 atoms, 27 bands): from 45 s (60 irreducible k-points) to 50 s (110 irreducible k-points) on 4 vCPUs (AMD EPYC), summing to 2.4 min.", "BoltzTraP2, band interpolation and search for valleys (58 atoms, 27 bands, 30 irreducible k-points): 2 s on 4 vCPUs (AMD EPYC).", "Together these used 1.8 vCPU-hours."]}}